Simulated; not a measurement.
{"formula": "Sr4PtZr3O12", "space_group": "P-1", "property": "electric field gradients and quadrupole couplings", "method": {"name": "r²SCAN", "program": "dft", "known_error": "In our tests on 74 crystals, 83 quadrupole couplings of various elements lay typically 10% from the measured ones, and within 25% four times in five, though small ones can be far off."}, "notes": ["The gradients are for atoms at rest. Vzz is the tensor's principal value of largest size. A coupling is the size of eQVzz/h, for the isotope's tabulated quadrupole moment Q (Stone, IAEA, INDC(NDS)-0833, 2021). A site's number counts its element's sites in the structure's order.", "Spin–orbit coupling is left out, which can move the gradients at and beside Pt. In our tests it moved some heavy elements' by next to nothing, and Bi's in Bi₂Se₃ by over half.", "The remaining notes are on the crystal's structure and ground state.", "In our tests on compounds of Rh, Ir, Pd, Pt or Au with oxygen or a halogen, the gap in r²SCAN was typically 30 to 50% narrower than HSE06's, which may itself be too wide."], "caution": "Some of these results are doubtful; see the notes after them.", "structure": {"cell": {"a": 5.745, "b": 5.752, "c": 8.155, "alpha": 90.06, "beta": 90.01, "gamma": 90.06}, "sites": [["Sr", "2i", 0.0016, 0.4746, 0.2431], ["Sr", "2i", 0.4957, 0.9778, 0.2435], ["Pt", "1a", 0, 0, 0], ["Zr", "1b", 0, 0, 0.5], ["Zr", "1e", 0.5, 0.5, 0], ["Zr", "1h", 0.5, 0.5, 0.5], ["O", "2i", 0.0609, 0.9885, 0.7547], ["O", "2i", 0.2017, 0.7021, 0.469], ["O", "2i", 0.2253, 0.7334, 0.0307], ["O", "2i", 0.2666, 0.2256, 0.0332], ["O", "2i", 0.2982, 0.2014, 0.4678], ["O", "2i", 0.437, 0.4852, 0.7509]], "relaxed_in": "r²SCAN", "starting_structure": "a guess, made by putting other elements into another crystal's structure, and relaxing or resizing it with learned potentials"}, "values": {"sites": {"Sr1": {"Vzz_1e21_V_per_m2": 4.25, "asymmetry": 0.66, "isotope": "87Sr", "quadrupole_coupling_size_MHz": 31.3, "highest_NQR_line_MHz": 5.03}, "Sr2": {"Vzz_1e21_V_per_m2": 4.88, "asymmetry": 0.74, "isotope": "87Sr", "quadrupole_coupling_size_MHz": 36.0, "highest_NQR_line_MHz": 5.72}, "Pt": {"Vzz_1e21_V_per_m2": null}, "Zr1": {"Vzz_1e21_V_per_m2": 8.13, "asymmetry": 0.19, "isotope": "91Zr", "quadrupole_coupling_size_MHz": 34.6, "highest_NQR_line_MHz": 10.3}, "Zr2": {"Vzz_1e21_V_per_m2": -8.57, "asymmetry": 0.05, "isotope": "91Zr", "quadrupole_coupling_size_MHz": 36.5, "highest_NQR_line_MHz": 10.9}, "Zr3": {"Vzz_1e21_V_per_m2": -0.72, "asymmetry": 0.86, "isotope": "91Zr", "quadrupole_coupling_size_MHz": 3.06, "highest_NQR_line_MHz": 0.828}, "O1": {"Vzz_1e21_V_per_m2": 11.3, "asymmetry": 0.08, "Vzz_axis": "towards a neighbouring Pt", "isotope": "17O", "quadrupole_coupling_size_MHz": 7.0, "highest_NQR_line_MHz": 2.1}, "O2": {"Vzz_1e21_V_per_m2": 1.44, "asymmetry": 0.58, "Vzz_axis": "at 85° to its shortest bond (to Zr)", "isotope": "17O", "quadrupole_coupling_size_MHz": 0.891, "highest_NQR_line_MHz": 0.253}, "O3": {"Vzz_1e21_V_per_m2": 10.8, "asymmetry": 0.06, "Vzz_axis": "towards a neighbouring Pt", "isotope": "17O", "quadrupole_coupling_size_MHz": 6.69, "highest_NQR_line_MHz": 2.0}, "O4": {"Vzz_1e21_V_per_m2": 10.9, "asymmetry": 0.09, "Vzz_axis": "towards a neighbouring Pt", "isotope": "17O", "quadrupole_coupling_size_MHz": 6.78, "highest_NQR_line_MHz": 2.03}, "O5": {"Vzz_1e21_V_per_m2": 1.49, "asymmetry": 0.43, "Vzz_axis": "at 87° to its shortest bond (to Zr)", "isotope": "17O", "quadrupole_coupling_size_MHz": 0.922, "highest_NQR_line_MHz": 0.268}, "O6": {"Vzz_1e21_V_per_m2": -1.36, "asymmetry": 0.72, "Vzz_axis": "along c (towards a neighbouring Zr)", "isotope": "17O", "quadrupole_coupling_size_MHz": 0.841, "highest_NQR_line_MHz": 0.233}}}, "ground_state": {"method": "r²SCAN", "program": "dft", "energy_above_hull_meV_per_atom": 0, "magnetic_order": "none"}, "notes_on_the_results": {"notes": ["In 10²¹ V/m², Vzz comes out as −0.78 (asymmetry 0.78) at Pt. That isn't given as a value, since it's what is left of large parts that cancel, on which our codes have disagreed.", "By Löwdin's projections, O1's p orbital along the axis of Vzz holds 1.48 electrons, and the two across it 1.75 each on average; O3's p orbital along the axis of Vzz holds 1.48 electrons, and the two across it 1.75 each on average; O4's p orbital along the axis of Vzz holds 1.48 electrons, and the two across it 1.75 each on average. These counts move charge from anions to cations, so they compare only between sites with like neighbours, and to about 0.03 electron. In our tests such counts followed large changes of a gradient, but not always those of about 10%.", "Where the asymmetry is near 1, Vzz's sign and axis say little."]}, "run_times": {"this_property": ["r²SCAN single point with electric field gradients (20 atoms, 150 k-points): 11 s on 16 vCPUs (AMD EPYC).", "r²SCAN single point (20 atoms, 150 k-points): 15 s on 16 vCPUs (AMD EPYC).", "Together these used 6.9 vCPU-minutes."]}}